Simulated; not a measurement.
{"formula": "NaLa2WO6", "space_group": "P2_1/c", "property": "magnetic ground state among collinear orders", "method": {"name": "r²SCAN+U (U = 3 eV on W)", "program": "dft", "known_error": "On oxides and halides with a U in our tests, it told rightly whether a magnet has a net moment or is an antiferromagnet in 158 of 184, missed measured ordered moments by 0.3 μB on average, and gave an order to 10 of 11 that really have none. Its competing phases and elements may have used any of our builds. Put on one zero, their energies agreed within 0.13 meV per atom in nine of ten, but about one magnetic run in fifty ended in another state."}, "notes": ["The moments are spins alone, and a site's is that within a sphere whose radius is about 0.4 of its atom's shortest bond. That holds only a third to three quarters of a 4d or 5d ion's spin.", "The values with spin–orbit coupling rest on a further run, with no atom moved and the spins started along c. All the others leave it out.", "The gap in r²SCAN+U may be too narrow, but a U on Mo or W can also open a gap in a crystal that is really a metal.", "The magnetic orders were compared without spin–orbit coupling, which is strong on W, and can change which is lowest.", "A U can give moments to a compound with one d electron that really has none, as it does the metal SrVO₃, and VO₂, whose ions really pair."], "caution": "Some of these results are doubtful; see the notes after them.", "structure": {"cell": {"a": 5.694, "b": 5.898, "c": 9.885, "beta": 124.67}, "sites": [["Na", "2a", 0, 0, 0], ["La", "4e", 0.2341, 0.0644, 0.7476], ["W", "2d", 0.5, 0, 0.5], ["O", "4e", 0.1652, 0.1697, 0.453], ["O", "4e", 0.2594, 0.7221, 0.4312], ["O", "4e", 0.3822, 0.0395, 0.2691]], "relaxed_in": "r²SCAN+U (U = 3 eV on W)", "starting_structure": "a calculated one from the Alexandria database"}, "values": {"magnetic_order": "antiferromagnetic", "kind_of_order_is_decided_in_this_method": false, "net_moment_μB_per_formula_unit": 0.0, "site_moments_μB": {"W": [0.42, -0.42]}, "with_spin_orbit": {"sizes_of_spin_moments_μB": {"W": 0.41}}, "without_it_on_the_same_k_points": {"sizes_of_spin_moments_μB": {"W": 0.42}}, "list_of_orders": [{"order": "the ground state's order (spins opposed in none of the W–W pairs at 5.69 Å, all at 5.76 Å and none at 5.90 Å)", "energy_meV_per_magnetic_atom": -0.3}, {"order": "spins opposed in none of the W–W pairs at 5.69 Å, half at 5.76 Å and none at 5.90 Å", "energy_meV_per_magnetic_atom": -0.2}, {"order": "parallel spins", "energy_meV_per_magnetic_atom": 0}, {"order": "spins opposed in all of the W–W pairs at 5.69 Å, half at 5.76 Å and none at 5.90 Å", "energy_meV_per_magnetic_atom": 0.2}]}, "ground_state": {"method": "r²SCAN+U", "program": "dft", "energy_above_hull_meV_per_atom": 8}, "notes_on_the_results": {"notes": ["By their coarse meshes of k-points, the list's energies can be several meV off.", "The lowest orders that were compared lie within 1 meV per magnetic atom of each other, so in this method the crystal would order only below about 10 K, if at all, unless other pairs of spins couple more strongly.", "The lowest calculated mixture of competing phases rests on the fitted energy of W, with which that metal's compounds are usually off by 0.1 eV for each of its atoms, and seldom by over 0.3. Alloys and other metal-rich compounds of W are left out in r²SCAN+U, and one of them might lower the mixture.", "The magnetic order is undecided, since the lowest states are too close to rank with confidence. One of them has a net moment of 1.0 μB per formula unit, and the values are for another. Spins are parallel out to 5.69 Å, and opposed in all of the W–W pairs at 5.76 Å and in all at 5.79 Å. The spins form alternating (001) layers, 4.1 Å apart.", "This is the lowest state found from nine collinear starts. The list's distances and energies, per W, are from rougher runs with fewer k-points, on the structure relaxed from parallel spins. With the full k-points, and relaxed only where that promised a gain, this state lies 0.3 meV per W below parallel spins. Relaxing this order promised next to no gain, so its structure is the one to which the parallel start relaxed. The gap depends on the order: in r²SCAN+U and on the same k-points, another state, with a net moment of 1.0 μB per formula unit, has a gap that is 0.26 eV narrower. The list leaves out further states, from +0.2 up.", "The electrons with a U may settle in several states, and this is the lowest that a search found in this cell."]}}